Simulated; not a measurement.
{"formula": "K2S2O6", "space_group": "P321", "property": "dielectric response", "method": {"name": "r²SCAN perturbation theory, at 0 K", "program": "dft", "known_error": "In our tests against measurements, in r²SCAN, electronic permittivities of main-group and closed-shell compounds were typically 4% too high (65 crystals)."}, "notes": ["The indices and the reflectance, at normal incidence, hold well below the gap and above the vibrations, and the polarisability is by Clausius and Mossotti's relation. A single permittivity is a mean over directions, and the single index and the reflectance follow from the mean electronic permittivity. The principal indices are listed lowest first, and the birefringence is their spread.", "Tensors have x along a and y in the plane of a and b, and a Born tensor is that of the atom at its site's listed position, with a row for each direction of the field. An element's sites are numbered in the structure's order.", "The listed frequencies are harmonic, at Γ and transverse, with each degenerate set given once, and a negative one is imaginary. Stability away from Γ wasn't calculated.", "The remaining notes are on the crystal's structure and ground state.", "The gap in r²SCAN is typically 20 to 30% too narrow, by our tests."], "caution": "Some of these results are doubtful; see the notes after them.", "structure": {"cell": {"a": 9.767, "c": 6.305}, "sites": [["K", "3e", 0.2902, 0, 0], ["K", "3f", 0.616, 0, 0.5], ["S", "2c", 0, 0, 0.3261], ["S", "2d", "1/3", "2/3", 0.2378], ["S", "2d", "1/3", "2/3", 0.8942], ["O", "6g", 0.0257, 0.8702, 0.7345], ["O", "6g", 0.1672, 0.6005, 0.8382], ["O", "6g", 0.2073, 0.5088, 0.2984]], "relaxed_in": "r²SCAN", "starting_structure": "a measured one from the Crystallography Open Database"}, "values": {"static_permittivity": null, "electronic_permittivity": 2.19, "ionic_permittivity": null, "refractive_index": 1.48, "principal_refractive_indices": [1.458, 1.458, 1.519], "birefringence": 0.06, "reflectance_below_the_gap": 0.037, "electronic_polarisability_Å3_per_formula_unit": 11.7, "static_permittivity_tensor": null, "electronic_permittivity_tensor": [[2.13, 0, 0], [0, 2.13, 0], [0, 0, 2.31]], "born_charges_e": [{"site": "K1", "mean": 1.17, "tensor": [[1.33, 0, 0], [0, 1.13, -0.06], [0, -0.01, 1.06]]}, {"site": "K2", "mean": 1.22, "tensor": [[1.17, 0, 0], [0, 1.28, -0.03], [0, 0.08, 1.22]]}, {"site": "S1", "mean": 2.58, "tensor": [[2.54, 0.03, 0], [-0.03, 2.54, 0], [0, 0, 2.68]]}, {"site": "S2", "mean": 2.56, "tensor": [[2.6, 0.03, 0], [-0.03, 2.6, 0], [0, 0, 2.49]]}, {"site": "S3", "mean": 2.62, "tensor": [[2.63, 0.03, 0], [-0.03, 2.63, 0], [0, 0, 2.59]]}, {"site": "O1", "mean": -1.26, "tensor": [[-1.17, 0.45, -0.23], [0.43, -1.33, 0.21], [-0.39, 0.43, -1.28]]}, {"site": "O2", "mean": -1.26, "tensor": [[-1.58, -0.38, -0.37], [-0.34, -0.97, -0.1], [-0.58, -0.2, -1.22]]}, {"site": "O3", "mean": -1.27, "tensor": [[-0.93, -0.3, 0.08], [-0.26, -1.65, 0.28], [0.15, 0.52, -1.22]]}], "infrared_active_frequencies_cm-1": [-27, 47, 62, 68, 79, 90, 95, 96, 99, 115, 119, 124, 127, 128, 140, 143, 150, 152, 153, 214, 217, 237, 272, 302, 313, 315, 510, 514, 516, 539, 540, 540, 544, 551, 692, 986, 990, 1090, 1205, 1210, 1212, 1234, 1255, 1270], "permittivity_that_each_adds": null, "other_optical_frequencies_cm-1": [30, 64, 95, 122, 126, 165, 275, 282, 545, 692, 693, 986, 1087, 1090], "highest_polar_longitudinal_frequency_cm-1": 1286}, "measured": ["Measured: refractive index 1.455 (trigonal)."], "ground_state": {"method": "r²SCAN", "program": "dft", "energy_above_hull_meV_per_atom": 27, "magnetic_order": "none"}, "notes_on_the_results": {"notes": ["The static permittivity is too unsure to count as a result. A polar vibration, at 27i cm⁻¹, is too near zero to tell whether the crystal would distort, since for such a vibration a real frequency under 29 cm⁻¹ can't be told from an imaginary one. From the electrons and the real vibrations alone, the static permittivity would be 4.35 in the plane of a and b and 5.30 along c, with a mean of 4.67.", "The lowest optical vibration's kinetic energy is 66% O and 25% K, and the highest one's 56% O and 44% S.", "By site, the lowest vibration's kinetic energy is 57% O2 and 23% K1."]}, "run_times": {"this_property": ["r²SCAN DFPT Γ-point phonons, permittivity and Born charges with their ground state (30 atoms, 36 k-points, further k-points of its own for the field's response): 84 s on 16 vCPUs (AMD EPYC)."]}}